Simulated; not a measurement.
{"formula": "LiNd2RhO6", "space_group": "P2_1/c", "property": "band gap", "method": {"name": "HSE06, without phonons or spin–orbit coupling", "program": "our DFT code", "known_error": "In our one test on a magnet of a 4d or 5d metal HSE06's gap was about 2 eV wider than the measured one, and in 44 magnetic insulators of 3d metals it missed by 0.7 eV on average."}, "notes": ["The least direct gap is taken within one spin.", "HSE06's band edges were sought on its k-mesh, at points where the ground state's bands lie at or near their edges, and where its own levels pointed to a narrower gap. So a place that symmetry doesn't fix is usually taken from those bands, and is only rough.", "Real 4f levels can lie within the gap, and absorb light below it.", "Coordinates of k are in the reciprocal axes of the conventional cell.", "The remaining notes are on the crystal's structure and ground state.", "Nd is calculated as trivalent, with its 4f electrons held in the core, so their moment and levels are left out. Its PAW file is pslibrary's, regenerated with an added f projector that was set by agreement with VASP.", "Without a U, r²SCAN can turn an insulating oxide or halide with moments into a metal.", "r²SCAN can give a metal moments that are too large, or that the real one lacks, and can choose the wrong order."], "caution": "Some of these results are doubtful; see the notes after them.", "structure": {"cell": {"a": 5.39, "b": 5.699, "c": 9.343, "beta": 124.14}, "sites": [["Li", "2a", 0, 0, 0], ["Nd", "4e", 0.2311, 0.0693, 0.7467], ["Rh", "2d", 0.5, 0, 0.5], ["O", "4e", 0.1558, 0.1904, 0.4538], ["O", "4e", 0.2732, 0.7156, 0.4543], ["O", "4e", 0.3402, 0.0232, 0.2522]], "relaxed_in": "r²SCAN", "starting_structure": "a calculated one from the Alexandria database"}, "values": {"band_gap_eV": 1.19, "gap_type": "indirect", "valence_top_at": "near k = (0.47, 0.33, 0.02)", "conduction_bottom_at": "Γ", "least_direct_gap_eV": 1.39, "least_direct_gap_at": "zone-boundary point k = (0.5, 0, 0)"}, "ground_state": {"method": "r²SCAN", "program": "our DFT code", "energy_above_hull_meV_per_atom": 0, "band_gap_eV": 0.0, "magnetic_order_without_4f_moments": "ferromagnetic"}, "notes_on_the_results": {"notes": ["Both edges belong to the minority spin.", "HSE06 can hold up moments and open a false gap in a compound of a 4d or 5d metal that is really a metal, as many ruthenates and molybdates are.", "The structure was relaxed as a metal's, since r²SCAN leaves it no gap.", "The remaining notes are on the crystal's structure and ground state.", "The ground state leaves out spin–orbit coupling, which is strong on Rh, and can change or remove the moments, and with them the order and any gap."]}, "run_times": {"this_property": ["Our DFT code, HSE06 single point with band energies (20 atoms, 64 k-points, bands at 6 k-points, spin-polarised): 16 min on 16 vCPUs (Intel Xeon)."]}}